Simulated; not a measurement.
{"formula": "Ba2CoWO6", "space_group": "Fm-3m", "property": "vacancy", "of": {"defect": "Co vacancy", "charge": 0}, "method": {"name": "r²SCAN+U (U = 2.3 eV on Co and 3 eV on W) supercell, relaxed in a fixed cell", "program": "dft", "known_error": ""}, "notes": ["Only the neutral defect was calculated, though in a crystal with a gap a charged one may cost less.", "The values leave out spin–orbit coupling.", "The remaining notes are on the crystal's structure and ground state.", "In our tests on oxides, the gap in r²SCAN with a U missed measured ones by 0.5 eV on average, and was about as often too wide as too narrow.", "r²SCAN+U can choose the wrong magnetic order, or give one to a crystal that really has none."], "caution": "Some of these results are doubtful; see the notes after them.", "structure": {"cell": {"a": 8.126}, "sites": [["Ba", "8c", 0.25, 0.25, 0.25], ["Co", "4a", 0, 0, 0], ["W", "4b", 0.5, 0.5, 0.5], ["O", "24e", 0.2627, 0, 0]], "relaxed_in": "r²SCAN+U (U = 2.3 eV on Co and 3 eV on W)", "starting_structure": "a measured one from the Crystallography Open Database"}, "values": {"formation_energy_with_its_atom_put_in_its_element_eV": null, "element_as": null, "change_of_net_moment_muB": null}, "ground_state": {"method": "r²SCAN+U", "program": "dft", "energy_above_hull_meV_per_atom": 0, "magnetic_order": "antiferromagnetic"}, "notes_on_the_results": {"notes": ["Those differ slightly, which adds to the error of any difference between the runs, and can by itself fail a check.", "Its energy isn't settled. It changes how the orbitals are filled over 5.7 Å away, so the supercell has left the crystal's state. In a supercell of 80 atoms that repeats every 11.5 Å, the calculation gave 3.85 eV for the vacancy, against Co's fitted energy. The cell's net moment changed by 5.00 μB. A lone vacancy's energy in this crystal may be very different, so nothing here counts as a value. A learned potential (PET-OMat) gave DFT its first guess. Two further starting structures for DFT had a new bond between two of the vacancy's anions. One of those gave the lowest form, though those anions moved apart again."]}, "run_times": {"this_property": ["The learned potential PET-OMat, relaxations of a supercell with a vacancy (79 atoms, 1 defect position): 61 s on 16 vCPUs (AMD EPYC).", "r²SCAN+U relaxation in a fixed cell, 9 runs (6 k-points, spin-polarised): from 1.8 min (79 atoms, 10 steps) to 9.5 min (79 atoms, 24 steps) on 16 vCPUs (AMD EPYC), summing to 34 min.", "r²SCAN+U relaxation in a fixed cell (79 atoms, 6 k-points, spin-polarised, 11 steps): 23 min on 16 vCPUs (AMD EPYC).", "r²SCAN+U single point (20 atoms, 24 k-points, spin-polarised): 19 s on 4 vCPUs (AMD EPYC).", "r²SCAN+U single point, 3 runs (spin-polarised): from 12 s (20 atoms, 64 k-points) to 2.0 min (79 atoms, 16 k-points) on 16 vCPUs (AMD EPYC), summing to 3.6 min.", "Together these used 17 vCPU-hours.", "Its runs, timed or not, include those on the perfect crystal, but not any shared ones behind its element's energy."]}}